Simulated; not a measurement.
{"material": "a (110) superlattice of rock-salt MgO and BeO, with 1 and 1 planes of cations in turn, stress-free", "wanted": "its energy against competing phases", "series": ["a (hkl) superlattice of rock-salt MgO and BeO, with 1 and 1 planes of cations in turn, stress-free: the layers' plane changes", "a (110) superlattice of rock-salt MgO and another oxide, with 1 and 1 planes of cations in turn, stress-free: that oxide changes", "a (110) superlattice of rock-salt MgO and BeO, stress-free: the number of planes of each changes"], "method": "Plane-wave PAW DFT in VASP 6.6.1 (a patched build, r10), at 0 K and without spin, in a neutral periodic cell, Mg₂Be₂O₄. It has a cutoff of 600 eV, mostly the GW potentials, a correction for Pulay stress, and 27 k-points, moved a quarter of a step off Γ. The learned potential PET-MAD searched for distortions from 34 shaken starts, and PBEsol relaxed its lowest minimum. Each functional relaxed the atoms and the lattice itself, and went on downhill wherever a vibration at Γ was unstable, alone or with a strain, whose stiffness was taken from the learned potential. So only distortions with this cell's period were tried. PBEsol then relaxed the cell again from the lowest minimum of at least eight more searches, each four times as long as the first and from another seed. None ended in another form of this phase that was clearly lower. Lower forms may remain. Each other phase has its own search and relaxations, in a cell and on a k-mesh of its own. The wurtzite cell had no test of its vibrations in DFT. HSE06's energies are for the r²SCAN+rVV10 structures, as PBEsol's on a fine k-mesh plus the hybrid's change from it on a coarse one.", "definitions": "A formula unit is that of the undoped host, MgO, with its share of any added or missing atoms. Energies have no zero-point or thermal part, and no surfaces. A cell's framework is the bonds of the cations on Mg's sites, up to 1.3 times each one's mean length. The cell counts as its phase while it keeps most of the ideal framework's bonds, gains few others, and keeps roughly its shape, so it may be tilted, distorted, or rebuilt around a dopant. Coordinations are Hoppe's effective ones. Wurtzite includes its flattened form, in which each atom has five bonds. Other compounds of these elements, which weren't tried, may lie lower.", "known_errors": ["Against measurements, where the first method is judged by marks that were set beforehand.", "Whether (Be,Mg)O films grow as rock salt or as wurtzite, in r²SCAN+rVV10, PBEsol, the LDA and HSE06: it's right in 2, 2, 2 and 2 of 2 (mark 100%). That passes.", "No superlattice has a check against measurements.", "No energy of splitting has a check against measurements.", "In four cases, finer k-meshes moved these energies by up to 1.5 meV per formula unit (6% of that difference), and HSE06's by up to 4 meV (1% of that one).", "The learned potential slightly favours polar forms. Of the first 135 cells that were searched again from another seed, two ended lower, by 1 and 4 meV per formula unit. "], "doubts": ["Some of these results are doubtful; see the notes after them."], "a_formula_unit_could_split_into": {"rock-salt MgO": 0.5, "wurtzite BeO": 0.5}, "its energy over the compounds into which it could split, in meV per formula unit": {"r²SCAN+rVV10": 483.3, "PBEsol": 471.0, "LDA": 505.7, "HSE06": 459.2, "methods_agree_on_the_sign": "yes"}, "each_phase_in_r²SCAN+rVV10": {"rock-salt": {"space_group": "P2_1", "a_b_c_A": [4.211, 4.217, 4.076], "volume_per_formula_unit_A3": 18.08, "mean_bond_A_and_coordination": {"Mg": [2.094, 5.8], "Be": [1.559, 3.0]}, "framework's_bonds": {"ideal": 24, "lost": 6, "new": 0}, "largest_shift_from_an_ideal_site_A": 0.78, "HSE06_gap_eV": 6.69}, "rock-salt MgO": {"space_group": "Fm-3m", "a_b_c_A": [4.187, 4.187, 4.187], "volume_per_formula_unit_A3": 18.35, "mean_bond_A_and_coordination": {"Mg": [2.093, 6.0]}, "framework's_bonds": {"ideal": 48, "lost": 0, "new": 0}, "largest_shift_from_an_ideal_site_A": 0.0, "HSE06_gap_eV": 6.66}, "wurtzite BeO": {"space_group": "P6_3mc", "a_b_c_A": [2.691, 2.691, 4.37], "volume_per_formula_unit_A3": 13.7, "mean_bond_A_and_coordination": {"Be": [1.645, 4.0]}, "framework's_bonds": {"ideal": 16, "lost": 0, "new": 0}, "largest_shift_from_an_ideal_site_A": 0.03, "HSE06_gap_eV": 9.6}}, "notes_on_the_results": {"doubts": ["From one start PBEsol relaxed the rock-salt cell into another structure, 200 meV per formula unit lower."]}, "run_times": ["a search with the learned potential PET-MAD, 3 runs (8 to 16 atoms): 26 to 81 s each on 16 vCPUs (AMD EPYC, Intel Xeon).", "PBEsol relaxation in VASP, 9 runs (8 to 16 atoms): 9 to 248 s each on 16 vCPUs (AMD EPYC, Intel Xeon).", "PBEsol forces on displaced atoms in VASP, 2 runs (8 to 16 atoms): 86 to 215 s each on 16 vCPUs (AMD EPYC).", "r²SCAN+rVV10 relaxation in VASP, 3 runs (8 to 16 atoms): 57 to 439 s each on 16 vCPUs (AMD EPYC, Intel Xeon).", "PBEsol permittivity and Born charges by perturbation theory in VASP, 3 runs (8 to 16 atoms): 64 to 111 s each on 16 vCPUs (AMD EPYC, Intel Xeon).", "r²SCAN+rVV10 forces on displaced atoms in VASP, 3 runs (8 to 16 atoms): 120 to 383 s each on 16 vCPUs (AMD EPYC, Intel Xeon).", "r²SCAN+rVV10 relaxation under constant forces in VASP, 2 runs (8 atoms): 95 to 98 s each on 16 vCPUs (AMD EPYC, Intel Xeon).", "PBEsol relaxation under constant forces in VASP, 2 runs (8 atoms): 19 to 20 s each on 16 vCPUs (AMD EPYC).", "LDA relaxation in VASP, 3 runs (8 to 16 atoms): 5 to 37 s each on 16 vCPUs (AMD EPYC, Intel Xeon).", "LDA forces on displaced atoms in VASP, 3 runs (8 to 16 atoms): 17 to 65 s each on 16 vCPUs (AMD EPYC).", "LDA permittivity and Born charges by perturbation theory in VASP (8 atoms): 51 s on 16 vCPUs (AMD EPYC).", "LDA relaxation under constant forces in VASP, 2 runs (8 atoms): 14 to 15 s each on 16 vCPUs (AMD EPYC, Intel Xeon).", "a search with the learned potential PET-MAD, 8 runs (8 atoms): 37 to 58 s each on 32 vCPUs (AMD EPYC, Intel Xeon).", "r²SCAN+rVV10 levels on a fine mesh in VASP (8 atoms): 80 s on 16 vCPUs (Intel Xeon).", "PBEsol levels on a fine mesh in VASP, 4 runs (8 to 16 atoms): 25 to 62 s each on 16 vCPUs (AMD EPYC, Intel Xeon).", "LDA levels on a fine mesh in VASP (8 atoms): 40 s on 16 vCPUs (Intel Xeon).", "HSE06 single point in VASP, 3 runs (8 to 16 atoms): 30 to 140 s each on 32 vCPUs (AMD EPYC).", "dielectric-dependent hybrid single point in VASP (8 atoms): 29 s on 32 vCPUs (Intel Xeon).", "a relaxation with the learned potential PET-MAD (8 atoms): 35 s on 8 vCPUs (Intel Xeon)."]}